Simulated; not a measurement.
{"formula": "LaCo2Sb2", "space_group": "I4/mmm", "property": "Mössbauer parameters", "of": {"nucleus": "121Sb"}, "method": {"name": "r²SCAN", "program": "dft", "known_error": "In our tests its isomer shifts missed 16 measured ones by 0.5 mm/s on average, and its quadrupole couplings missed 83 measured ones of various elements, three of them Sb's, by 10% in the median."}, "notes": ["The parameters are for atoms at rest. Velocities are for the γ ray of 37.13 keV. The coupling is eQVzz, for the ground level's tabulated quadrupole moment Q of −543 mb (Stone, IAEA, INDC(NDS)-0833, 2021).", "The hyperfine field rests on the calculated magnetic order, leaves out its orbital and dipolar parts, and isn't given as a value. At Sb in Pd₂MnSb it was 15% too large (Phys. Rev. C 13, OSTI 7362589).", "The isomer shift is against InSb, from the density at the nucleus by a straight line that is fitted to the measured shifts of 16 sites. In our tests that line put InSb itself at +0.47 mm/s, and not at zero. How well it ranks similar crystals hasn't been tested.", "Spin–orbit coupling is left out, which can move the gradients at and beside Sb. In our tests it moved some heavy elements' by next to nothing, and Bi's in Bi₂Se₃ by over half.", "The gradients are those of the magnetic state, whose order, uneven filling of the orbitals or slight distortion can give a site a gradient or an asymmetry that the structure's symmetry forbids.", "A range runs over a site's atoms, which the magnetic state makes differ.", "The remaining notes are on the crystal's structure and ground state.", "r²SCAN puts the magnetic metals Cr, Fe and Co too low in energy beside many of their compounds, so one that has been made can seem unstable, most of all where that element is among its competing phases.", "r²SCAN can give a metal moments that are too large, or that the real one lacks, and can choose the wrong order."], "caution": "The crystal's structure or ground state is in some doubt; see the notes after the results.", "structure": {"cell": {"a": 4.382, "c": 10.703}, "sites": [["La", "2a", 0, 0, 0], ["Co", "4d", 0, 0.5, 0.25], ["Sb", "4e", 0, 0, 0.3612]], "relaxed_in": "r²SCAN", "starting_structure": "a guess, made by putting other elements into a known structure and scaling its cell"}, "values": {"sites": {"Sb": {"isomer_shift_mm_per_s": {"from": 1.78, "to": 1.85}, "quadrupole_coupling_mm_per_s": -9.05, "Vzz_1e21_V_per_m2": 20.6, "asymmetry": 0, "Vzz_axis": "along c", "contact_hyperfine_field_T": null}}}, "ground_state": {"method": "r²SCAN", "program": "dft", "energy_above_hull_meV_per_atom": 160, "magnetic_order": "antiferromagnetic"}, "notes_on_the_results": {"notes": ["At Sb the calculation gives a contact hyperfine field of size 15.4 to 17.1 T.", "By Löwdin's projections, Sb's valence shell holds 1.55 s and 3.67 p electrons, of which the p orbital along the axis of Vzz holds 1.09 electrons, and the two across it 1.29 each on average. These counts move charge from anions to cations, so they compare only between sites with like neighbours, and to about 0.03 electron. In our tests an imbalance of under 0.2 electron followed the gradient poorly. In a few test crystals an s electron was worth about −19 mm/s of shift, and a p electron +1.", "The remaining notes are on the crystal's structure and ground state.", "Another structure of this formula, one from OQMD in space group P4/nmm, lies 8 meV per atom below the crystal."]}, "run_times": {"this_property": ["r²SCAN single point with electric field gradients, 2 runs (20 atoms, spin-polarised): 48 s (256 k-points) and 96 s (484 k-points) on 16 vCPUs (Intel Xeon).", "r²SCAN single point (20 atoms, 256 k-points, spin-polarised): 65 s on 16 vCPUs (Intel Xeon).", "Together these used 56 vCPU-minutes."]}}